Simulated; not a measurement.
{"formula": "KB3N2H12", "space_group": "Cmcm", "property": "orbital make-up of the electronic states", "method": {"name": "r²SCAN, with Löwdin's projections of the states", "program": "our DFT code", "known_error": "In our tests on 61 crystals, our DFT code and VASP agreed within 0.05 eV on a centre and 1 point on a share nine times in ten, but another choice of orbitals often changes a share by 10 to 60% of itself, and typically moves a centre by 0.1 eV, or by 0.3 for an early metal's d and 0.7 for a metal's p."}, "notes": ["Our DFT code projects the states on free atoms' orbitals, made orthogonal by Löwdin's method, and our own script averages over energy, so counts and shares are approximate.", "A shell's centre is the mean energy of the middle 80% of its filled states, over all its element's atoms, and its marks are the means around their 10% and 90% points. Its count includes its share of the bonds, so a formally empty shell has one too.", "What a shell has below the lowest energy that is counted, as in the 2s bands of N, O and F, is left out, so its count can be short.", "Energies are from the valence-band top, and states are counted down to −12 eV, or −17 for K 3p. A shell may have gaps between its marks, so its centre is a mean and needn't be a level. Weight in a distant band can pull a mark far out, and the centre too.", "The shares of the highest filled and the lowest empty state are means over any states that are degenerate with them. Those within 0.3 eV can differ, since a flatter band nearby can outweigh that state.", "The remaining notes are on the crystal's structure and ground state.", "The gap in r²SCAN is typically 20 to 30% too narrow, by our tests."], "caution": "Some of these results are doubtful; see the notes after them.", "structure": {"cell": {"a": 5.132, "b": 7.313, "c": 19.092}, "sites": [["K", "4a", 0, 0, 0], ["B", "4c", 0, 0.273, 0.25], ["B", "8f", 0, 0.2678, 0.1132], ["N", "8f", 0, 0.3925, 0.1811], ["H", "8f", 0, 0.1068, 0.1303], ["H", "8g", 0.1967, 0.1813, 0.25], ["H", "16h", 0.157, 0.4777, 0.1804], ["H", "16h", 0.195, 0.2956, 0.0779]], "relaxed_in": "r²SCAN", "starting_structure": "a measured one from the Crystallography Open Database"}, "values": {"filled_shells": {"K 3p": {"electrons_per_atom": 6.0, "centre_eV": -11.76, "lower_mark_eV": -11.8, "upper_mark_eV": -11.7}, "B 2p": {"electrons_per_atom": 2.3, "centre_eV": -1.53, "lower_mark_eV": -4.8, "upper_mark_eV": -0.5}, "N 2p": {"electrons_per_atom": 4.1, "centre_eV": -4.93, "lower_mark_eV": -6.9, "upper_mark_eV": -1.5}, "H 1s": {"electrons_per_atom": 0.8, "centre_eV": -2.68, "lower_mark_eV": -6.8, "upper_mark_eV": -0.5}}, "shares_within_0.3_eV_of_the_valence_band_top_percent": {"H 1s": 51, "B 2p": 39, "N 2p": 9, "the rest": 1}, "shares_within_0.3_eV_of_the_conduction_band_bottom_percent": {"H 1s": 19, "B 2p": 19, "N 2p": 1, "the rest": 61}, "shares_of_the_highest_filled_state_percent": {"H 1s": 51, "B 2p": 39, "N 2p": 9, "the rest": 1}, "shares_of_the_lowest_empty_state_percent": {"B 2p": 20, "H 1s": 20, "N 2p": 1, "the rest": 59}}, "ground_state": {"method": "r²SCAN", "program": "our DFT code", "energy_above_hull_meV_per_atom": 67, "magnetic_order": "none"}, "notes_on_the_results": {"notes": ["The highest energy at which K 3p holds most of the states is −11.67 eV, and the next band begins 4.30 eV above that.", "The rest of the states lies in shells that aren't named, such as most elements' outer s, or in no orbital, as between the atoms. At the conduction-band bottom it is so large that the named shells are a poor description. Most metals' empty p shells aren't projected on, so their neighbours' counts and shares take in part of that weight.", "The remaining notes are on the crystal's structure and ground state.", "Its volume ends 7% larger and its cell's a ends 9% longer than in the measured structure from which it began, which is beyond the usual error."]}, "run_times": {"this_property": ["Our DFT code, r²SCAN single point with density of states (36 atoms, 108 k-points, 507-point k-mesh for the density of states): 20 s on 16 vCPUs (AMD EPYC)."]}}